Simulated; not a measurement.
{"formula": "AlH3", "space_group": "R-3c", "property": "Seebeck coefficient against doping and temperature", "of": {"carriers": "electrons"}, "method": {"name": "Boltzmann equation at a constant relaxation time, on HSE06's bands with spin–orbit coupling, as our own script fitted them to its levels and r²SCAN's", "program": "The DFT code and BoltzTraP2 26.3.1", "known_error": "In our only tests with gaps over 1 eV in r²SCAN, on three oxides and TiCoSb, whose gaps reach 2.2 eV, it fell short of all 14 measured coefficients, typically by a third."}, "notes": ["BoltzTraP2 interpolated the bands from 372 k-points that symmetry leaves distinct, and misses further points near the edges by about 2 meV.", "Each mass is that of one parabolic band with as many electrons and the same conductivity or Seebeck coefficient.", "The values without an axis are for grains of all orientations side by side.", "While one sign of carrier conducts, the coefficient depends on how the relaxation time changes with energy, and not on its length. The second set of values has scattering in proportion to the density of states, which in doped crystals missed measurements by more, nearly always falling short, and sometimes had the wrong sign.", "The highest power factor is sought among the dopings of 10¹⁷ to 10²¹ per cm³ that give the coefficient the carriers' own sign, and leave the Fermi level within 0.5 eV of the gap.", "Doping only moves the Fermi level in the static crystal's bands, which is crude at 10²¹ per cm³. Phonon drag and polarons are left out, and whether the crystal can be so doped or so heated isn't calculated.", "The remaining notes are on the crystal's structure and ground state.", "The gap in r²SCAN is typically 20 to 30% too narrow, by our tests."], "caution": "Some of these results are doubtful; see the notes after them.", "values": {"net_doping_per_cm3": [1e+18, 1e+19, 1e+20, 1e+21], "seebeck_coefficient_microvolt_per_K": {"300 K": [-352, -168, -48, null], "600 K": [-443, -250, -92, null], "900 K": [-497, -302, -128, null]}, "seebeck_coefficient_with_scattering_by_density_of_states_microvolt_per_K": {"300 K": [-303, -128, -28, null], "600 K": [-393, -203, -57, null], "900 K": [-445, -251, -85, null]}, "seebeck_coefficient_by_axis_microvolt_per_K": {"a": {"300 K": [-352, -167, -47, null], "600 K": [-442, -248, -90, null], "900 K": [-495, -300, -126, null]}, "c": {"300 K": [-353, -168, -49, null], "600 K": [-444, -251, -93, null], "900 K": [-499, -304, -131, null]}}, "conductivity_over_relaxation_time_1e18_per_ohm_m_s": {"300 K": [0.087, 0.86, 8.0, null], "600 K": [0.084, 0.84, 7.9, null], "900 K": [0.082, 0.81, 7.7, null]}, "conductivity_over_relaxation_time_by_axis_1e18_per_ohm_m_s": {"a": {"300 K": [0.067, 0.66, 6.0, null], "600 K": [0.064, 0.63, 5.9, null], "900 K": [0.061, 0.61, 5.7, null]}, "c": {"300 K": [0.13, 1.3, 12, null], "600 K": [0.12, 1.2, 12, null], "900 K": [0.12, 1.2, 12, null]}}, "fermi_level_above_the_conduction_band_bottom_eV": {"300 K": [-0.04, 0.04, 0.22, null], "600 K": [-0.14, 0.0, 0.21, null], "900 K": [-0.25, -0.07, 0.19, null]}, "conductivity_mass_in_electron_masses": {"300 K": [0.32, 0.33, 0.35, null], "600 K": [0.33, 0.34, 0.36, null], "900 K": [0.35, 0.35, 0.37, null]}, "seebeck_mass_in_electron_masses": {"300 K": [0.33, 0.33, 0.35, null], "600 K": [0.34, 0.34, 0.35, null], "900 K": [0.34, 0.34, 0.35, null]}, "highest_power_factor_over_relaxation_time_1e10_W_per_m_K2_s": {"300 K": 2.5, "600 K": 7.0, "900 K": 13}, "doping_at_that_power_factor_per_cm3": {"300 K": 2e+19, "600 K": 5e+19, "900 K": 9e+19}, "seebeck_coefficient_at_that_power_factor_microvolt_per_K": {"300 K": -128, "600 K": -131, "900 K": -133}, "gap_of_these_bands_eV": 3.46}, "structure": {"cell": {"a": 4.434, "c": 11.761}, "sites": [["Al", "6b", 0, 0, 0], ["H", "18e", 0.3728, 0, 0.25]], "relaxed_in": "r²SCAN", "starting_structure": "a calculated one from the Materials Project"}, "ground_state": {"method": "r²SCAN", "program": "dft", "energy_above_hull_meV_per_atom": 0, "magnetic_order": "none"}, "notes_on_the_results": {"notes": ["The bands are r²SCAN's, corrected by a fit to HSE06's own levels at 64 k-points. Near the edges the fit misses a point that is left out of it by about 1 meV, on average.", "The bands have a gap of 3.46 eV, against a gap of 3.01 eV in r²SCAN with spin–orbit coupling.", "Within 0.3 eV of their bottom, the conduction bands have minima at Γ (one valley).", "A null Seebeck coefficient at one doping is where the Fermi level would lie over 0.5 eV beyond the gap, which wasn't calculated."]}, "run_times": {"this_property": ["r²SCAN+SOC single point with band energies, 2 runs (8 atoms, 5×5×5 k-mesh): 5 s (bands at 85 k-points) and 7 s (bands at 300 k-points) on 16 vCPUs (Intel Xeon).", "r²SCAN+SOC single point with band energies, 3 runs (8 atoms, 5×5×5 k-mesh): from 6 s (bands at 3 k-points) to 9 s (bands at 37 k-points) on 4 vCPUs (Intel Xeon), summing to 22 s.", "Gaussian-process model of a hybrid's correction to the bands, 3 runs: 1 to 2 s each on 4 vCPUs (AMD EPYC), summing to 5 s.", "HSE06+SOC single point with band energies, 2 runs (8 atoms, 108 k-points, light settings): 24 s (bands at 20 k-points) and 25 s (bands at 28 k-points) on 16 vCPUs (Intel Xeon).", "BoltzTraP2, band interpolation and Boltzmann transport (8 atoms, 3 bands, 372 irreducible k-points): 11 s on 4 vCPUs (AMD EPYC).", "BoltzTraP2, band interpolation and search for valleys (8 atoms, 3 bands, 372 irreducible k-points): 6 s on 4 vCPUs (AMD EPYC).", "Together these used 19 vCPU-minutes."]}}